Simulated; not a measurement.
{"formula": "TbCuAl", "space_group": "P-62m", "property": "plasma frequency and Fermi velocity", "method": {"name": "r²SCAN", "program": "Our DFT code and BoltzTraP2 26.3.1", "known_error": "In our tests on 28 metals, its plasma frequencies missed the measured ones by 13% in the median and were mostly too high, most of all in the magnets Fe and FeSn, at 1.7 and 2.6 times the measured."}, "notes": ["BoltzTraP2 interpolated the bands from 252 irreducible k-points. The sums over the Fermi surface are at 300 K, without spin–orbit coupling. The plasma frequency is Drude's, unscreened. All electrons are taken to have one mean free path λ, which isn't calculated. Correlations that make electrons heavier are left out.", "The remaining notes are on the crystal's structure and ground state.", "Tb is calculated as trivalent, with its 4f electrons held in the core, so their moment and levels are left out. Its PAW file is pslibrary's, regenerated with an added f projector that was set by agreement with VASP."], "caution": "The crystal's structure or ground state is in some doubt; see the notes after the results.", "values": {"plasma_frequency_eV": 3.53, "rms_fermi_velocity_1e5_m_per_s": 3.69, "resistivity_times_mean_free_path_1e-16_ohm_m2": 16.2, "lowest_plasma_frequency_eV": 3.13, "highest_plasma_frequency_eV": 4.2, "resistivity_times_mean_free_path_along_best_axis_1e-16_ohm_m2": 12.0, "resistivity_times_mean_free_path_along_worst_axis_1e-16_ohm_m2": 19.7}, "structure": {"cell": {"a": 7.038, "c": 3.988}, "sites": [["Tb", "3f", 0.416, 0, 0], ["Cu", "1a", 0, 0, 0], ["Cu", "2d", "1/3", "2/3", 0.5], ["Al", "3g", 0.7673, 0, 0.5]], "relaxed_in": "r²SCAN", "starting_structure": "a calculated one from the Materials Project"}, "ground_state": {"method": "r²SCAN", "program": "our DFT code", "energy_above_hull_meV_per_atom": 0, "magnetic_order_without_4f_moments": "none"}, "notes_on_the_results": {"notes": ["The plasma frequency is 3.13 eV in the ab plane and 4.20 along c, with a root mean square of 3.53. On their own k-mesh, these sums have 0.67 states per eV and atom at the Fermi level.", "The resistivity times λ is 19.7 × 10⁻¹⁶ Ω m² in the ab plane and 12.0 along c, with a harmonic mean of 16.2.", "The remaining notes are on the crystal's structure and ground state.", "Learned potentials relaxed some other structures of this formula and put them higher, and DFT didn't calculate them, so one may still be lower."]}, "run_times": {"this_property": ["Our DFT code, r²SCAN single point with band energies (9 atoms, 360 k-points, bands at 56 k-points): 37 s on 4 vCPUs (Intel Xeon).", "Our DFT code, r²SCAN single point with band energies, 4 runs (9 atoms, 360 k-points): from 12 s (bands at 126 k-points) to 17 s (bands at 320 k-points) on 16 vCPUs (AMD EPYC), summing to 62 s.", "BoltzTraP2, band interpolation and Boltzmann transport, 3 runs (9 atoms, 7 bands): from 5 s (56 irreducible k-points) to 7 s (252 irreducible k-points) on 4 vCPUs (Intel Xeon), summing to 17 s.", "Together these used 20 vCPU-minutes."]}}